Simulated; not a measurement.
{"formula": "RuRh3", "space_group": "P4/mmm", "property": "Bader charges", "method": {"name": "r²SCAN, with Bader's analysis of the density", "program": "our DFT code", "known_error": "In our tests on over 100 crystals, our DFT code's and VASP's mean charges of an element differed by 0.01 e in the median, and by about 0.3 e at most, in perchlorates, where our DFT code's match a calculation with all the electrons."}, "notes": ["A Bader charge is not an oxidation state: in a salt it's usually smaller, and in an alloy it also counts how the atoms share the space.", "Our own script averages the atoms' charges, and gives any maximum of the density on a bond between two like atoms of a non-metal or metalloid to those atoms.", "Electrons between the atoms, as in an electride, count as an atom's unless the density has a maximum there."], "values": {"mean_charges_e": {"Ru": 0.17, "Rh": -0.06}, "mean_basin_volumes_Å3": {"Ru": 13.3, "Rh": 13.8}}, "structure": {"cell": {"a": 2.679, "c": 7.614}, "sites": [["Ru", "1a", 0, 0, 0], ["Rh", "1b", 0, 0, 0.5], ["Rh", "2h", 0.5, 0.5, 0.246]], "relaxed_in": "r²SCAN", "starting_structure": "a calculated one from the Alexandria database"}, "ground_state": {"method": "r²SCAN", "program": "our DFT code", "energy_above_hull_meV_per_atom": 18, "magnetic_order": "none"}, "run_times": {"this_property": ["Our DFT code, r²SCAN single point with Bader charges (4 atoms, 3,888 k-points): 25 s on 4 vCPUs (Intel Xeon)."]}}